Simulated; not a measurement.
{"formula": "Ag8Au2Sn", "space_group": "C2/m", "property": "plasma frequency and Fermi velocity", "method": {"name": "r²SCAN", "program": "The DFT code and BoltzTraP2 26.3.1", "known_error": "In our tests on 28 metals, its plasma frequencies missed the measured ones by 13% in the median and were mostly too high, most of all in the magnets Fe and FeSn, at 1.7 and 2.6 times the measured."}, "notes": ["BoltzTraP2 interpolated the bands from 6959 irreducible k-points. The sums over the Fermi surface are at 300 K, without spin–orbit coupling. The plasma frequency is Drude's, unscreened. All electrons are taken to have one mean free path λ, which isn't calculated. Correlations that make electrons heavier are left out."], "values": {"plasma_frequency_eV": 6.51, "rms_fermi_velocity_1e5_m_per_s": 10.3, "resistivity_times_mean_free_path_1e-16_ohm_m2": 12.5, "lowest_plasma_frequency_eV": 6.14, "highest_plasma_frequency_eV": 6.94, "resistivity_times_mean_free_path_along_best_axis_1e-16_ohm_m2": 11.3, "resistivity_times_mean_free_path_along_worst_axis_1e-16_ohm_m2": 13.7}, "structure": {"cell": {"a": 14.898, "b": 4.17, "c": 6.572, "beta": 105.68}, "sites": [["Ag", "4i", 0.0921, 0, 0.4583], ["Ag", "4i", 0.1833, 0, 0.9105], ["Ag", "4i", 0.3602, 0, 0.8127], ["Ag", "4i", 0.4533, 0, 0.277], ["Au", "4i", 0.2739, 0, 0.3632], ["Sn", "2a", 0, 0, 0]], "relaxed_in": "r²SCAN", "starting_structure": "a calculated one from the Alexandria database"}, "ground_state": {"method": "r²SCAN", "program": "dft", "energy_above_hull_meV_per_atom": 28, "magnetic_order": "none"}, "notes_on_the_results": {"notes": ["The plasma frequency is 6.94 eV along b, 6.42 at 15° from c and 6.14 at 15° from the normal to the bc plane, with a root mean square of 6.51. On their own k-mesh, these sums have 0.27 states per eV and atom at the Fermi level.", "The resistivity times λ is 11.3 × 10⁻¹⁶ Ω m² along b, 12.8 at 24° from c and 13.7 at 14° from [101], with a harmonic mean of 12.5."]}, "run_times": {"this_property": ["r²SCAN single point with band energies, 22 runs (11 atoms, 240 k-points): from 14 s (bands at 121 k-points) to 36 s (bands at 696 k-points) on 16 vCPUs (AMD EPYC), summing to 9.6 min.", "BoltzTraP2, band interpolation and Boltzmann transport, 4 runs (11 atoms): from 8 s (5 bands, 121 irreducible k-points) to 33 s (6 bands, 2,471 irreducible k-points) on 4 vCPUs (AMD EPYC), summing to 62 s.", "BoltzTraP2, band interpolation and Boltzmann transport (11 atoms, 6 bands, 6,959 irreducible k-points): 2.1 min on 32 vCPUs (AMD EPYC).", "Together these used 3.8 vCPU-hours."]}}